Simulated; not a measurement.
{"film": "amorphous In–Ga–Zn oxide (In:Ga:Zn = 1:1:2)", "defect": "one added H", "method": "Plane-wave PAW DFT in VASP 6.6.1, with the potentials In_d, Ga_d_GW, Zn, O and H, at 450 eV, in a periodic amorphous cell of about 72 metal atoms, made self-consistent at the one k-point (¼, ¼, ¼). Each run begins with a rough one in PBEsol, which in a charged cell gives a BRMIX warning, as it starts from neutral atoms. Every run is a single point at a structure that r²SCAN relaxed in our DFT code, in a cell that a learned potential had quenched. A defect's structure is a minimum from a search about one site. It needn't be the lowest there, nor its charge the stable one. The cell has one defect for about 100 O, and a uniform background cancels any charge. Its O are matched to the perfect film's by the least movement, which also names any vacant site, and a distance from the defect is from the nearest of that site and its H. The O K edge is the absorption of X-rays by one O's 1s electron, in the dipole approximation, as the mean of three polarisations. The cell is made self-consistent, without spin, with a whole 1s electron or half of one taken from that O and from the cell, in the meta-GGA r²SCAN or LAK. With that density held, the empty levels are found at four special k-points. A line's energy is its level, plus the cost in total energy of the whole hole in the same functional, plus one constant for each method, which puts crystalline ZnO's highest peak at 537.6 eV, the median of seven published spectra, which span 1.1 eV. Lines are Gaussians, 1 eV wide at half height, and there are no vibrations or excitations of a second electron. Everything is for 528 to 548 eV. The edge is where the cross-section first reaches 0.25 Mb, the mean energy is weighted by it, and a peak is a maximum that stands out by 3% of the highest. An initial-state shift is the depth of r²SCAN's 1s level with no hole, less the mean in the perfect cell. For that, the levels of the half of the atoms that lie furthest from the defect are aligned with the perfect cell's. The O is the hydroxyl's, or at a vacancy the one within 4 Å whose level the vacancy changes most, up or down. It's compared with the O at the same site of the perfect film. A film's spectrum would be the mean over all its O. The initial-state shifts aren't corrected for the charged defect's periodic images or background. In, Ga and Zn count as bonded to O within 2.65, 2.35 and 2.5 Å, and to H within 2.45, 2.2 and 2.25, and H to O within 1.3.", "film's_making": "The film is modelled by 8 cubic, periodic and stoichiometric cells of 162 atoms, with no surface and no hydrogen of their own. A learned potential cooled each from a melt, at 30 K/ps from 1,900 to 700 K, at no pressure. Most compositions were cooled more slowly, but those like this one then tend to crystallise. r²SCAN relaxed the cells to zero pressure, though a cube keeps a shear stress of about 1 GPa, and aged them: it put a vacancy (neutral, and +2) or a proton at each O, or a hydride beside each metal atom, relaxed, undid that and relaxed again, and kept any form that was over 0.04 eV lower with no O–O or metal–metal bond. A wider search can still find lower ones. A sputtered or ALD film isn't made so, and its structure may differ.", "known_errors": "At three sites in r²SCAN with a whole hole, a 3×3×3 mesh in place of the four k-points changed the cross-section by 1% on average, and moved the edge and peaks by at most 0.1 eV, though a faint peak can come or go. No larger cell was tried, and no second code has repeated a spectrum.", "lab_check": "Six measured peaks of crystalline β-Ga₂O₃, In₂O₃ and Mg(OH)₂ were compared with our nearest ones. On the scale that we had fixed beforehand, from the highest peaks of ZnO and MgO, r²SCAN's with a whole hole were 1.0 eV off on average, or 30% of the peaks' spacing, which misses our bar of 15%. That matched different peaks of MgO, so after seeing the spectra we set the scale here on ZnO alone. On it the miss is 0.5 eV (15%) with a whole hole in either functional, which is no fresh test. Half a hole does as well on the oxides, but gives no separate first peak in the hydroxide. The heights weren't checked, and we found no measured spectrum of a film like these or of a defect.", "series": "O K edges: added H atoms in amorphous In–Ga–Zn oxide (In:Ga:Zn = 1:1:2)", "cell": {"name": "cell 6, site 120", "atoms_with_no_defect": "In18 Ga18 Zn36 O90", "side_Å": 12.8, "film's_density_g/cm³": 5.67}, "charge": "+1", "hydrogen_is": "a hydroxyl", "atoms_within_4_Å_of_the_defect_or_described_below,_by_their_numbers_in_this_cell,_xyz_in_Å": "H 162: 0.00 0.00 0.00; O 76: 0.69 0.73 -0.03; O 83: -1.10 -1.15 -0.19; Zn 45: 0.90 0.28 -2.02; Zn 57: -2.33 0.38 0.23; Ga 34: -0.12 -2.32 0.85; Zn 54: 2.15 0.23 1.20; O 150: 0.68 -1.36 2.20; O 123: -1.58 0.76 2.05; In 2: -0.29 2.35 1.31; O 105: -1.88 2.30 -0.26; Zn 60: -1.48 -2.06 -1.84; O 130: -0.27 -1.02 -3.00; Zn 56: 0.01 0.13 3.18; O 106: 1.30 1.63 2.57; O 120: 0.34 2.06 -2.61; O 80: 1.28 -3.10 -0.08; O 103: 2.64 -0.42 -2.10; Zn 51: 2.31 -2.21 -1.63; O 90: -2.33 0.81 -2.73; Zn 48: -1.61 2.52 -2.20; Zn 66: 1.26 3.24 -1.35; O 113: 1.30 3.64 0.55; O 94: 3.39 -1.27 1.62", "O": "atom 76", "is": "a hydroxyl's O", "neighbours_(and_how_many_O_each_metal_has)": "Zn at 1.98 Å (5 O), Zn at 2.05 Å (4 O), In at 2.33 Å (6 O); H at 1.002 Å", "from_the_defect_Å": 1.0, "in_the_perfect_film": "Zn at 1.95 Å (4 O), Zn at 1.99 Å (5 O), Zn at 2.06 Å (5 O), In at 2.16 Å (6 O)", "moved_from_there_Å": 0.63, "initial-state_shift_in_r²SCAN_eV": 0.78, "of_which_the_change_from_the_perfect_film_eV": 1.15, "absorption_in_the_perfect_film": {"cross-section_in_Mb_at_every_0.5_eV_from_528_eV": {"r²SCAN, whole hole": "0.00 0.00 0.00 0.00 0.00 0.02 0.05 0.13 0.30 0.54 0.84 1.10 1.10 0.90 0.72 0.63 0.56 0.50 0.54 0.59 0.62 0.61 0.54 0.51 0.55 0.63 0.70 0.71 0.67 0.68 0.74 0.70 0.56 0.49 0.44 0.39 0.33 0.29 0.27 0.27 0.30", "r²SCAN, half a hole": "0.00 0.00 0.00 0.00 0.02 0.05 0.10 0.19 0.32 0.52 0.82 1.08 1.11 0.99 0.87 0.79 0.66 0.63 0.65 0.68 0.71 0.65 0.57 0.56 0.63 0.72 0.80 0.78 0.78 0.91 0.98 0.86 0.73 0.64 0.57 0.47 0.40 0.35 0.33 0.34 0.37", "LAK, whole hole": "0.00 0.00 0.00 0.00 0.01 0.02 0.07 0.16 0.33 0.57 0.89 1.11 1.03 0.80 0.65 0.59 0.53 0.49 0.54 0.57 0.58 0.57 0.51 0.49 0.54 0.61 0.67 0.67 0.63 0.65 0.73 0.69 0.56 0.49 0.43 0.37 0.32 0.29 0.26 0.27 0.30"}, "peaks_in_eV_(and_Mb)": {"r²SCAN, whole hole": "533.7 (1.14), 538.2 (0.62), 541.3 (0.71), 543.1 (0.75)", "r²SCAN, half a hole": "533.8 (1.13), 537.9 (0.71), 541.1 (0.80), 542.9 (0.98)", "LAK, whole hole": "533.6 (1.12), 538.1 (0.58), 541.2 (0.68), 543.1 (0.73)"}, "edge_eV": {"r²SCAN, whole hole": 531.88, "r²SCAN, half a hole": 531.75, "LAK, whole hole": 531.79}, "mean_energy_eV": {"r²SCAN, whole hole": 538.89, "r²SCAN, half a hole": 539.12, "LAK, whole hole": 538.85}}, "absorption_with_the_defect": {"cross-section_in_Mb_at_every_0.5_eV_from_528_eV": {"r²SCAN, whole hole": "0.00 0.00 0.00 0.00 0.00 0.00 0.00 0.00 0.01 0.03 0.08 0.20 0.38 0.61 0.81 0.94 1.02 1.05 0.92 0.79 0.82 1.06 1.23 1.31 1.15 0.83 0.67 0.63 0.63 0.59 0.54 0.49 0.44 0.42 0.40 0.38 0.36 0.33 0.32 0.31 0.28", "r²SCAN, half a hole": "0.00 0.00 0.00 0.00 0.00 0.00 0.00 0.01 0.02 0.06 0.12 0.20 0.32 0.51 0.70 0.76 0.85 0.97 0.98 0.81 0.72 0.75 0.85 1.10 1.24 1.20 1.08 1.03 1.05 0.98 0.83 0.72 0.68 0.63 0.57 0.50 0.44 0.42 0.41 0.37 0.35", "LAK, whole hole": "0.00 0.00 0.00 0.00 0.00 0.00 0.00 0.00 0.01 0.03 0.08 0.18 0.36 0.57 0.79 0.93 1.00 1.04 0.93 0.79 0.80 1.04 1.22 1.28 1.15 0.83 0.64 0.62 0.63 0.61 0.54 0.48 0.43 0.41 0.39 0.37 0.36 0.33 0.32 0.32 0.29"}, "peaks_in_eV_(and_Mb)": {"r²SCAN, whole hole": "536.3 (1.06), 539.5 (1.31)", "r²SCAN, half a hole": "536.8 (1.00), 540.1 (1.24)", "LAK, whole hole": "536.4 (1.04), 539.5 (1.28)"}, "edge_eV": {"r²SCAN, whole hole": 533.67, "r²SCAN, half a hole": 533.73, "LAK, whole hole": 533.71}, "mean_energy_eV": {"r²SCAN, whole hole": 539.62, "r²SCAN, half a hole": 540.28, "LAK, whole hole": 539.64}}, "change_from_the_perfect_film_eV": {"edge": {"r²SCAN, whole hole": 1.79, "r²SCAN, half a hole": 1.99, "LAK, whole hole": 1.92}, "mean energy": {"r²SCAN, whole hole": 0.73, "r²SCAN, half a hole": 1.16, "LAK, whole hole": 0.79}}, "run_times": ["r²SCAN ground state, with core levels and field gradients, in VASP, 2 runs (162 to 163 atoms): 575 to 589 s each on 16 vCPUs (AMD EPYC, Intel Xeon).", "r²SCAN single point with a core hole, and its absorption at that density, in VASP, 2 runs (162 to 163 atoms): 2,124 to 2,533 s each on 16 vCPUs (AMD EPYC).", "r²SCAN single point with half a core hole, and its absorption at that density, in VASP, 2 runs (162 to 163 atoms): 2,011 to 2,607 s each on 16 vCPUs (AMD EPYC, Intel Xeon).", "LAK single point with a core hole, and its absorption at that density, in VASP, 2 runs (162 to 163 atoms): 1,999 to 2,207 s each on 16 vCPUs (Intel Xeon).", "LAK ground state, with core levels and field gradients, in VASP, 2 runs (162 to 163 atoms): 690 to 716 s each on 16 vCPUs (Intel Xeon)."]}